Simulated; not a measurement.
{"formula": "Na6HgF8", "space_group": "Fm-3m", "property": "refractive index and optical absorption", "method": {"name": "r²SCAN by independent particles, moved to HSE06's gap, without excitons, local fields, phonons or spin–orbit coupling", "program": "dft", "known_error": "In our tests on 54 crystals with direct gaps over 1.2 eV, it missed the refractive index measured below the gap by 3% on average, while Abbe numbers were about a quarter too high, and absorption near the edge was often only half the measured."}, "notes": ["If p, d or f levels of Hg form a band edge, spin–orbit coupling mixes them, which can brighten a weak or forbidden transition, though not one that parity forbids.", "The onsets rest on HSE06's gap, which is too narrow in such halides, and leave out excitons, which lower a real edge and so take back part of that error. In our tests on five, that gap lay from 1.5 eV under the measured edge of absorption to 0.3 above it.", "The remaining notes are on the crystal's structure and ground state.", "The gap of a halide in r²SCAN is typically 25 to 35% too narrow, by our tests."], "caution": "Some of these results are doubtful; see the notes after them.", "structure": {"cell": {"a": 9.345}, "sites": [["Na", "24d", 0, 0.25, 0.25], ["Hg", "4a", 0, 0, 0], ["F", "8c", 0.25, 0.25, 0.25], ["F", "24e", 0.2437, 0, 0]], "relaxed_in": "r²SCAN", "starting_structure": "a calculated one, made by putting other elements into a structure from the Materials Project or the Crystallography Open Database and relaxing it with the learned potential PET-OMat"}, "values": {"refractive_index_at_long_wavelengths": 1.41, "electronic_permittivity": 2.0, "refractive_index_at_589_nm": 1.43, "abbe_number": 58, "onset_of_direct_absorption_at_1_per_μm_eV": 6.12, "onset_above_band_gap_eV": 1.11, "onset_of_direct_absorption_at_10_per_μm_eV": 6.87, "direct_absorption_at_589_nm_per_μm": 0, "efficiency_of_an_ideal_solar_cell_0.5_μm_thick_by_direct_absorption_percent": 0.0}, "ground_state": {"method": "r²SCAN", "program": "dft", "energy_above_hull_meV_per_atom": 35, "magnetic_order": "none"}, "notes_on_the_results": {"notes": ["Every transition is moved up by 1.34 eV, which makes the least direct gap 5.01 eV, as in HSE06. That is also its band gap, to within 0.02 eV.", "The transition across r²SCAN's least direct gap, at Γ, is forbidden or nearly so: its Kane energy 2|p|²/m is under 0.01 eV. The first transition at that point whose mean Kane energy is 1 eV or more lies 1.46 eV higher.", "Direct absorption that is under 1 per μm, but can still matter in a thick piece, begins at the least direct gap of 5.01 eV.", "Up to 12 eV, the mean ε₂, smoothed by 0.1 eV, has peaks of 1.7 at 7.6 eV, 1.0 at 8.5 eV, 0.58 at 9.2 eV and 1.6 at 10.7 eV.", "Spin–orbit coupling, which is left out, narrows the least direct gap by 0.09 eV, and may move the onsets by as much."]}, "run_times": {"this_property": ["HSE06 single point with band energies (15 atoms, 3×3×3 k-mesh, bands at 3 k-points): 9 s on 16 vCPUs (Intel Xeon).", "r²SCAN single point with independent-particle optics (15 atoms, 5×5×5 k-mesh, 110 bands, k·p interpolation between the k-points): 27 s on 4 vCPUs (Intel Xeon).", "r²SCAN single point with independent-particle optics (15 atoms, 5×5×5 k-mesh, 1 k-point for the optics, 27 empty bands): 11 s on 4 vCPUs (Intel Xeon).", "Together these used 4.9 vCPU-minutes."]}}